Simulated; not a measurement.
{"formula": "HgSb4S8", "space_group": "C2/c", "property": "the electronic and static permittivities, Born charges and optical vibrations at Γ", "method": {"name": "the dielectric response, starting from the crystal as relaxed in PBE", "program": "our DFT code", "run_in": "PBE", "as_run": ["Our DFT code calculated the response to a field and the vibrations at Γ by perturbation theory in PBE, for the relaxed crystal."], "by_quantity": ["birefringence: PBE, of the electrons alone, at long wavelengths; in size", "refractive index: PBE, of the electrons alone, at long wavelengths"], "in_general": "Perturbation theory gives the electronic permittivity and, except in most magnets, the Born charges. Where it can't take the ground state's functional, another stands in. Harmonic vibrations give the ions' part. Against measurements, r²SCAN's electronic permittivity was typically 5% off (HSE06's 2%), at worst 31% high or 66% low, and the top frequency 3%. Across 120 crystals, r²SCAN's static permittivity was typically 4% off below 20, and 21% above. Our DFT code gives the electrons' response and force constants. A repeat uses VASP. Our own scripts take slopes where runs give only forces or Berry phases, impose symmetry and sum rules, find the modes, and apply Gonze and Lee's formulas.", "caveats": ["In our tests r²SCAN's ε∞ was 7% above measurement in GaAs, but 29% in Cu₂O, whose band edge has d states."]}, "notes": ["Our DFT code calculated the response to a field and the vibrations at Γ by perturbation theory in PBE, for the relaxed crystal."], "caution": "Some of these results are doubtful; see the notes after them.", "values": {"electronic_permittivity": 10.35, "static_permittivity": 111.4, "refractive_index": 3.218, "birefringence": 0.785, "lowest_optical_vibration_at_Γ_in_cm⁻¹": 15, "highest_vibration_at_Γ_without_the_longitudinal_shift_in_cm⁻¹": 461, "highest_vibration_at_Γ_with_the_longitudinal_shift_in_cm⁻¹": 461}, "structure": {"cell": {"a": 22.539, "b": 3.986, "c": 30.761, "beta": 104.01}, "sites": [["Hg", "4a", 0, 0, 0], ["Hg", "4e", 0, 0.5075, 0.25], ["Sb", "8f", 0.0714, 0.0138, 0.8682], ["Sb", "8f", 0.0714, 0.491, 0.1181], ["Sb", "8f", 0.2162, 0.4738, 0.0422], ["Sb", "8f", 0.216, 0.0551, 0.792], ["S", "8f", 0.0385, -0.002, 0.6712], ["S", "8f", 0.0385, 0.5027, 0.4213], ["S", "8f", 0.0898, -0.0062, 0.5592], ["S", "8f", 0.0898, 0.5054, 0.3092], ["S", "8f", 0.1841, 0.4777, 0.229], ["S", "8f", 0.1842, 0.0066, 0.9791], ["S", "8f", 0.2237, 0.015, 0.6485], ["S", "8f", 0.2234, 0.4931, 0.8986]], "relaxed_in": "PBE", "starting_structure": "a measured one from the Crystallography Open Database"}, "notes_on_the_results": {"notes": ["Electronic permittivity ε∞, with the ions held: 12.53 along b, and from 7.59 to 10.94 in the plane of a and c, with a mean of 10.35. Well below the gap and above the vibrations, the mean gives a refractive index of 3.218, and the birefringence is 0.785. Light that passes straight through the layers has indices of 3.299 and 3.540, which differ by 0.241. In PBE, whose gaps are usually too narrow, the least direct gap is only 1.35 eV, so the index and the figures that follow from it may be too large. In our tests r²SCAN's ε∞ was 7% above measurement in GaAs, but 29% in Cu₂O, whose band edge has d states.", "Born charges in e, as means over directions, with their range over an element's sites: Hg +1.50, Sb +4.16 to +4.46, S −2.59 to −1.85.", "Static permittivity, with the ions free and the cell held: 300 along b, and from 11.6 to 22.1 in the plane of a and c, with a mean of 111. For a field straight across the layers it is 11.9. Of the 101 that the ions add to the mean, 45.5 comes from the vibration at 32 cm⁻¹ (kinetic energy 56% Sb and 37% Hg), 23.8 from that at 65 cm⁻¹ (64% S and 27% Sb) and 13.7 from that at 17 cm⁻¹ (66% Sb, 17% Hg and 16% S). The polar vibrations' mean frequency, weighted by what each adds and taken over inverse squares, is 31 cm⁻¹.", "Optical vibrations at Γ, without the longitudinal shift, run from 15 to 461 cm⁻¹, and number 153. The lowest one's kinetic energy is 74% Sb and 16% S, and the highest one's 100% S. With the field that a long polar wave brings, the polar vibrations reach 460 cm⁻¹ at most, so the highest frequency is still the 461 of one that isn't polar.", "The lowest frequency is too near zero to tell whether the crystal would distort, since for such a vibration a real one under 20 cm⁻¹ can't be told from an imaginary one."], "on_the_method": {"caveats": ["In PBE, whose gaps are usually too narrow, the least direct gap is only 1.35 eV, so the index and the figures that follow from it may be too large.", "The lowest frequency is too near zero to tell whether the crystal would distort, since for such a vibration a real one under 20 cm⁻¹ can't be told from an imaginary one."]}}, "run_times": {"this_calculation": ["Our DFT code, PBE DFPT Γ-point phonons, permittivity and Born charges with their ground state (52 atoms, 20 k-points, 240-point k-mesh for the field's response in a reduced basis): 2.3 h on 32 vCPUs (AMD EPYC)."]}}